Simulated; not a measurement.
{"formula": "AgCrO4", "space_group": "Cmcm", "property": "electric field gradients and quadrupole couplings", "method": {"name": "r²SCAN", "program": "dft", "known_error": "In our tests on 74 crystals, none a known magnet or with a U, 83 quadrupole couplings lay typically 10% from the measured ones, but small ones can be far off, and in four salts with nearly degenerate d orbitals Fe's Mössbauer splittings were mostly 1.6 to 3 times too large."}, "notes": ["The gradients are for atoms at rest. Vzz is the tensor's principal value of largest size. A coupling is the size of eQVzz/h, for the isotope's tabulated quadrupole moment Q (Stone, IAEA, INDC(NDS)-0833, 2021). A site's number counts its element's sites in the structure's order.", "The gradients are those of the magnetic state, whose order, uneven filling of the orbitals or slight distortion can give a site a gradient or an asymmetry that the structure's symmetry forbids. Where it makes a site's atoms differ, the largest is given. An NQR line leaves out the hyperfine field of that order, which would split it.", "The remaining notes are on the crystal's structure and ground state.", "Without a U, r²SCAN can turn an insulating oxide or halide with moments into a metal.", "r²SCAN can give a metal moments that are too large, or that the real one lacks, and can choose the wrong order."], "caution": "Some of these results are doubtful; see the notes after them.", "structure": {"cell": {"a": 5.709, "b": 8.33, "c": 7.055}, "sites": [["Ag", "4a", 0, 0, 0], ["Cr", "4c", 0, 0.3509, 0.25], ["O", "8f", 0, 0.2419, 0.0561], ["O", "8g", 0.2381, 0.4646, 0.25]], "relaxed_in": "r²SCAN", "starting_structure": "a calculated one from the Materials Project"}, "values": {"sites": {"Ag": {"Vzz_1e21_V_per_m2": 13.4, "asymmetry": 0.21}, "Cr": {"Vzz_1e21_V_per_m2": -1.42, "asymmetry": 0.37, "isotope": "53Cr", "quadrupole_coupling_size_MHz": 5.15, "highest_NQR_line_MHz": 2.63}, "O1": {"Vzz_1e21_V_per_m2": 7.1, "asymmetry": 0.48, "Vzz_axis": "at 44° to its shortest bond (to Cr)", "isotope": "17O", "quadrupole_coupling_size_MHz": 4.4, "highest_NQR_line_MHz": 1.27}, "O2": {"Vzz_1e21_V_per_m2": -4.91, "asymmetry": 0.34, "Vzz_axis": "at 81° to its shortest bond (to Cr)", "isotope": "17O", "quadrupole_coupling_size_MHz": 3.04, "highest_NQR_line_MHz": 0.893}}}, "ground_state": {"method": "r²SCAN", "program": "dft", "energy_above_hull_meV_per_atom": 53, "magnetic_order": "antiferromagnetic"}, "notes_on_the_results": {"notes": ["By Löwdin's projections, O1's p orbital along the axis of Vzz holds 1.47 electrons, and the two across it 1.62 each on average; O2's p orbital along the axis of Vzz holds 1.66 electrons, and the two across it 1.56 each on average. These counts move charge from anions to cations, so they compare only between sites with like neighbours, and to about 0.03 electron. In our tests an imbalance of under 0.2 electron followed the gradient poorly.", "At Ag and Cr, a coarser mesh of k-points may change the gradient by up to a quarter, or by 0.04 × 10²¹ V/m² where it is small."]}, "run_times": {"this_property": ["r²SCAN single point with electric field gradients, 2 runs (24 atoms, spin-polarised): 61 s (280 k-points) and 92 s (588 k-points) on 16 vCPUs (AMD EPYC).", "r²SCAN single point (24 atoms, 288 k-points, spin-polarised): 68 s on 16 vCPUs (AMD EPYC).", "Together these used 59 vCPU-minutes."]}}